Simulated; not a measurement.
{"formula": "CaMgSi", "space_group": "Pnma", "property": "point defect", "of": {"defect": "Ca on Mg's site"}, "method": {"name": "r²SCAN supercell at one k-point, searched from several starting structures in PBEsol, corrected for its size, and set against HSE06's band edges", "program": "VASP 6.6.1, with our DFT code for the band edges and the permittivity, and pydefect 0.10.1 for the correction", "known_error": "This sort of defect wasn't checked systematically, but donors' levels deeper than 0.1 eV were 0.4 eV from measured ones on average, and anion vacancies' 0.6 eV; formation energies were 0.5 eV off for Schottky and Frenkel pairs, nearly all in halides, and a like calculation of neutral oxygen vacancies was 0.8 eV off."}, "notes": ["Charges from +2 to −2 were calculated, in a supercell of 48 atoms whose images lie 11.1 Å apart. There, at one mean-value k-point, away from Γ, VASP relaxed 13 defect structures with PBEsol, and then, with r²SCAN, the best at each charge that the defect held. A relaxation stops, often at its first step in the second functional, once it is predicted to gain under 4 meV more in the first or 8 meV in the second, and that gain is counted. One that runs out of steps may have up to 50 meV left. The size correction (after Kumagai and Oba) uses a static permittivity of 24 to 28 by axis, from our DFT code's perturbation theory with r²SCAN. That functional gives this crystal a direct gap of only 0.18 eV, so the permittivity is a rough one, from a coarse k-mesh that avoids the points of high symmetry.", "An electron that might trap itself beside it wasn't sought. Only the nearest neighbours are listed, so longer bonds may be left out."], "caution": "The crystal's structure or ground state is in some doubt; see the notes after the results.", "structure": {"cell": {"a": 7.473, "b": 4.426, "c": 8.272}, "sites": [["Ca", "4c", 0.0189, 0.25, 0.1811], ["Mg", "4c", 0.1435, 0.25, 0.5639], ["Si", "4c", 0.271, 0.25, 0.8861]], "relaxed_in": "r²SCAN", "starting_structure": "a measured one from the Crystallography Open Database"}, "values": {"host_band_gap_eV": 0.29, "stable_charges": [0], "transition_levels": [], "formation_energy_with_fermi_level_at_valence_band_top_eV": {"0": 0.36}, "formation_energy_with_fermi_level_in_mid_gap_eV": 0.36, "growth_for_these_energies": {"favours_the_defect": "most", "chemical_potentials_from_elements_at_0_K_eV": {"Ca": -0.21, "Mg": -0.09}, "in_equilibrium_with": ["solid Ca₂Si from the Materials Project"]}, "opposite_growth": {"chemical_potentials_from_elements_at_0_K_eV": {"Ca": -0.9, "Mg": 0.0}, "in_equilibrium_with": ["solid Mg₂Si from the Materials Project"], "adds_to_formation_energy_eV": 0.78}}, "ground_state": {"method": "r²SCAN", "program": "our DFT code", "energy_above_hull_meV_per_atom": 0, "magnetic_order": "none"}, "notes_on_the_results": {"notes": ["Aligned by the mean electrostatic potential, HSE06's valence-band top lies 0.13 eV below r²SCAN's, and its conduction-band bottom 0.01 eV above r²SCAN's, whose gap is 0.16 eV with the supercell's settings. Unless it is said below, a deep level stays put while those edges move, so its depth changes by that edge's shift.", "The defect is neutral at every Fermi level, with no level in the gap.", "At a charge of 0, it has 4 Si at 2.84 to 2.91 Å, 2 Mg at 3.33 Å and 3 Ca at 3.34 to 3.41 Å, where Mg had 4 Si at 2.73 to 2.83 Å, 2 Mg at 3.26 Å and 3 Ca at 3.29 Å.", "The remaining notes are on the crystal's structure and ground state.", "Learned potentials relaxed some other structures of this formula and put them higher, and DFT didn't calculate them, so one may still be lower.", "In r²SCAN, a gap as narrow as this crystal's is often half the real one, or less."]}, "run_times": {"this_property": ["Our DFT code, r²SCAN single point (12 atoms, 45 k-points): 5 s on 4 vCPUs (AMD EPYC).", "Our DFT code, HSE06 single point with band energies, 3 runs (12 atoms, 54 k-points): from 68 s (bands at 2 k-points) to 87 s (bands at 4 k-points) on 16 vCPUs (AMD EPYC), summing to 3.8 min.", "Our DFT code, r²SCAN single point with band energies (12 atoms, 72 k-points, bands at 4 k-points): 8 s on 4 vCPUs (AMD EPYC).", "Our DFT code, r²SCAN DFPT permittivity and Born charges with their ground state (12 atoms, 45 k-points): 84 s on 16 vCPUs (AMD EPYC).", "Our DFT code, r²SCAN DFPT Γ-point phonons with their ground state (12 atoms, 45 k-points): 5.2 min on 16 vCPUs (AMD EPYC).", "pydefect, finite-size charge corrections, 12 runs: 2 to 3 s each on 4 vCPUs, summing to 25 s.", "Its runs, timed or not, include those on the perfect crystal, and any on an element, but not those behind its hull of competing phases."]}}